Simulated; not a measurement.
{"fragment": "WO2I", "formula": "WO2I", "face": "tetragonal WSi₂(112)", "about": "Part of a network of reactions for the thermal atomic layer deposition of WSi2 on itself. The slab was cut from the crystal at rev-vdW-DF2's lattice (a = 3.226, c = 7.858 Å), and is 8.4 Å thick, with its lowest 57% of atoms held and Si outermost. In rev-vdW-DF2 it had the lowest surface energy of 19 endings of 9 low-index faces that aren't polar, each in its smallest cell, at chemical potentials midway between those of the film's equilibria with its two neighbouring solids. In rev-vdW-DF2's tests of this slab with Cl, CO and an adatom, a finer k-mesh than the energies' moved an energy of adsorption by up to 0.005 eV (0.3%), a wider cell (where the site was the same) by 0.04 eV (2.4%), and more held layers by 0.09 eV (5.5%), where the percentages are of those energies' mean size. Its outer atoms shift off their symmetric places, in patterns that lie within 0.02 eV a cell of one another. The film is taken to be this form of the crystal, though it may grow in another, or be amorphous.", "method": "Plane-wave PAW DFT. rev-vdW-DF2 made the structures and vibrations, from starts that learned potentials proposed, and r²SCAN+rVV10, optB88-vdW and RPBE are single points on those structures. optB88-vdW is close kin to rev-vdW-DF2, so their agreement shows little, and RPBE has no dispersion, so it binds large fragments too weakly. A star marks what is adsorbed. Each fragment is alone in its cell on a clean face, where a film that grows is crowded and rough. Energies are electronic, with no zero-point energy unless they say so. The slab is W24Si60, with its lowest 48 atoms held, in a cell of 1.24 nm² by 25 Å, with a dipole correction. Its k-mesh is 2×2 shifted for structures and 3×3 for energies, which are extrapolated from a Gaussian smearing of 0.2 eV. Each energy had a search for lower electronic states. rev-vdW-DF2's also tested for a magnet, and the other methods have spin only where it found one. Free molecules and solids were relaxed in rev-vdW-DF2 too, in cells and meshes of their own, and each method has one cutoff for them and the slab. Atoms count as bonded within 1.22 times the sum of their covalent radii plus 0.1 Å, and hollows of different stacking aren't told apart. Wavenumbers are with the slab held still, so by the reduced mass the stretch of a bond to one of its atoms is too low, by up to about half where that atom is much the lighter.", "search": "The learned potential PET-MAD relaxed 112 starts, which were made by docking it at random sites. It then tried 64 changes to the lowest. Another learned potential relaxed 144 more starts. DFT relaxed 5 of the proposed structures.", "known_errors": ["Against 9 binding energies of H, O and small molecules on Ru, Rh and Ir, derived from measurements, the mean absolute error was 0.33 eV (29% of the mean size) in rev-vdW-DF2, 0.49 (43%) in r²SCAN+rVV10, 0.33 (29%) in optB88-vdW and 0.29 (25%) in RPBE. In rev-vdW-DF2, all of them were too strong. RPBE's error is mostly that of NH₃ and two alkanes, which it binds too weakly or not at all. In rev-vdW-DF2, 7 differences between them of over 0.2 eV (0.61 on average) were 25% off, and 100% had the right sign. So rev-vdW-DF2 missed our pass mark (0.2 eV and 25%, with differences under 50% off and 85% right in sign). Trends between faces are barely tested. No measured case had a halogen, a precursor or a large ligand, or was on Mo or a compound.", "In all 26 whole reactions that were checked against tabulated enthalpies (of metal halides, carbonyls and RuO₄), all four methods put the way from the gaseous precursor to the film too far uphill, by a mean 1.6 to 1.9 eV a molecule (47% to 57% of the mean size). Their spread doesn't show this error, and how it's shared among the steps is unknown.", "A random 75 early fragments were searched again, about three times as hard and from another seed. In rev-vdW-DF2 that found a state over 0.1 eV lower (3% of a mean formation energy) in 6 of them, by at most 0.8 eV. The larger ones among them had had about 50 to 65 starts on PET-MAD, where later ones have 112."], "first_starts_that_became_something_else_on_PET-MAD": {"WO2* + I*": 10, "WOI* + O*": 3}, "adsorption_energy_eV": {"reaction": "WO2I(g) → WO2I*", "unpaired_electrons_in_the_gas": 1, "rev-vdW-DF2": -5.04, "r²SCAN+rVV10": -5.48, "optB88-vdW": -4.96, "RPBE": -3.7, "range": "1.78 eV, 37% of their mean size (0.52 eV without RPBE)", "signs": "agree"}, "formation_energy_eV": {"reaction": "W(solid) + HI(g) + 2 H2O(g) → WO2I* + 2.5 H2(g)", "rev-vdW-DF2": -3.25, "r²SCAN+rVV10": -3.47, "optB88-vdW": -3.51, "RPBE": -2.36, "range": "1.15 eV, 37% of their mean size (0.26 eV without RPBE)", "signs": "agree"}, "desorption": {"about": "Whole, by detailed balance with an ideal gas, assuming that every collision sticks with no barrier, on 15 sites a nm². It may react sooner. The adsorbate's atoms vibrate harmonically on a rigid slab, with imaginary modes and those under 50 cm⁻¹ raised to that, which understates the entropy of what is loosely bound.", "°C": [200, 300, 400], "rev-vdW-DF2_zero_point_change_on_adsorbing_eV": 0.04, "free_energy_of_adsorption_at_10_Pa_eV": {"rev-vdW-DF2": [-3.5, -3.19, -2.88], "r²SCAN+rVV10": [-3.94, -3.63, -3.32], "optB88-vdW": [-3.41, -3.1, -2.8], "RPBE": [-2.16, -1.85, -1.54]}, "log10_rate_constant_per_s": {"rev-vdW-DF2": [-33.6, -24.4, -18.0], "r²SCAN+rVV10": [-38.3, -28.3, -21.3], "optB88-vdW": [-32.7, -23.7, -17.4], "RPBE": [-19.3, -12.6, -8.0], "range": [19.0, 15.7, 13.3], "range_without_RPBE": [5.6, 4.6, 3.9]}}, "in_rev-vdW-DF2": {"bonded": "W to 5 Si and 2 W; O to 1 Si (×2)", "bonds_to_the_slab_Å": {"W1–Si(s)": [2.57, 2.6, 2.69, 2.87, 2.88], "W1–W(s)": [3.29, 3.3], "O3–Si(s)": [1.69], "O4–Si(s)": [1.7]}, "own_bonds_Å": {"W1–I2": 2.76, "W1–O3": 1.92, "W1–O4": 1.92}, "bader_charge_e": -1.67, "bader_charges_e": {"W1": 1.32, "I2": -0.36, "O3": -1.31, "O4": -1.31}, "work_function_eV": {"clean": 4.63, "with_it": 5.05}, "d_band_centre_of_the_bonded_atoms_when_clean_eV": -0.31, "largest_move_of_a_slab_atom_Å": 0.46, "wavenumbers_cm-1": "28 41 91 96 131 168 215 265 526 568 574 580", "poses_and_their_eV_above_it_on_the_structures_mesh": [["W to 5 Si and 2 W; O to 1 Si (×2)", 0.0], ["W to 3 Si and 1 W; I to 1 Si; O to 1 Si (×2)", 0.21], ["W to 3 Si and 1 W; O to 1 Si (×2)", 0.22], ["W to 2 Si and 1 W; O to 1 Si", 0.77]], "structure_Å": "W1 0.00 0.00 0.85; I2 1.30 1.37 2.87; O3 -1.70 0.68 1.45; O4 0.71 -1.68 1.45; Si(s) -0.02 -0.03 -1.75; W(s) 2.45 -0.77 -1.23; W(s) -0.77 2.43 -1.22; Si(s) -1.64 -1.65 -0.49; Si(s) 1.60 1.58 -0.40; Si(s) 1.07 -2.54 0.03; Si(s) -2.54 1.04 0.02"}, "run_times": ["a search for a fragment's poses with the learned potential PET-MAD (88 atoms): 468 s on 16 vCPUs (AMD EPYC).", "relaxations with a learned potential, and not DFT (88 atoms): 24 s on one shared H100.", "rev-vdW-DF2 relaxation of a slab, 6 runs (84 to 88 atoms): 26 to 396 s each on 16 vCPUs (AMD EPYC, Intel Xeon).", "rev-vdW-DF2 single point on a slab, with a search for lower electronic states, 3 runs (84 to 88 atoms): 16 to 230 s each on 16 vCPUs (AMD EPYC).", "r²SCAN+rVV10 single point on a slab, with a search for lower electronic states, 2 runs (84 to 88 atoms): 82 to 134 s each on 16 vCPUs (AMD EPYC).", "optB88-vdW single point on a slab, with a search for lower electronic states, 2 runs (84 to 88 atoms): 29 to 34 s each on 16 vCPUs (AMD EPYC).", "RPBE single point on a slab, with a search for lower electronic states, 2 runs (84 to 88 atoms): 19 to 51 s each on 16 vCPUs (AMD EPYC).", "rev-vdW-DF2 force constants of an adsorbate by finite differences in the DFT code (88 atoms): 261 s on 16 vCPUs (AMD EPYC)."]}